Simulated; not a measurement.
{"formula": "Sc4Zn2Ga5", "space_group": "P2/m", "property": "optical response and colour of a metal", "method": {"name": "r²SCAN", "program": "dft", "known_error": "In our tests on 21 metals, its reflectance near 633 nm missed the measured one by 4 percentage points in the median, but by 19 to 28 in copper, TiN and AuAl₂, and in an earlier test by 38 in VN."}, "notes": ["The spectrum is that of independent particles, without local fields or spin–orbit coupling. The free electrons' damping isn't calculated, but taken as 0.1 eV. The transitions between bands are smeared by 0.1 eV, and their lifetimes, which would smooth peaks and dips, are left out.", "A reflectance is a flat surface's at normal incidence, and the colour is that of its mirror reflection in daylight. They and ε are means over polarisations. The film is free-standing and has that mean ε, and the sunlight is AM1.5G. The sphere is far smaller than the wavelength, and a value for a range is a mean over photon energy. The dip is the lowest clear local minimum from 390 to 750 nm, and its place is only rough.", "The lowest plasmon is taken as the first energy at which ε₁ rises through zero with an ε₂ under 2, or under 5 if that zero is sharp. The strongest peak of energy loss can lie far higher. Over 8 eV ε₁ often grazes zero, so the plasmon can be many eV wide, and another zero could have counted. Its energy hasn't been tested against measurement."], "structure": {"cell": {"a": 6.94, "b": 3.182, "c": 8.954, "beta": 94.33}, "sites": [["Sc", "2m", 0.2213, 0, 0.5621], ["Sc", "2m", 0.3268, 0, 0.1121], ["Zn", "2n", 0.4396, 0.5, 0.367], ["Ga", "1b", 0, 0.5, 0], ["Ga", "2n", 0.0673, 0.5, 0.2991], ["Ga", "2n", 0.314, 0.5, 0.8345]], "relaxed_in": "r²SCAN", "starting_structure": "a calculated one from the Alexandria database"}, "values": {"unscreened_plasma_energy_of_free_electrons_eV": 3.94, "least_unscreened_plasma_energy_over_polarisations_eV": 3.29, "polarisation_of_plasmon_and_onset": "in the direction in which the crystal conducts best", "lowest_plasmon_eV": 14.33, "interband_onset_eV": null, "reflectance_percent": {"450 nm": 49, "550 nm": 48, "633 nm": 49, "650 nm": 50}, "permittivity_at_633_nm": {"ε1": 0.54, "ε2": 16}, "dip_in_reflectance": {"wavelength_nm": 540, "reflectance_percent": 48}, "interband_ε2": {"0.5 eV": 94, "0.75 eV": 52, "1 eV": 29, "1.25 eV": 19, "1.5 eV": 17, "2 eV": 16, "3 eV": 15, "5 eV": 10}, "colour_CIELAB": {"L*": 75, "a*": 1, "b*": -1, "C*": 1}, "sunlight_absorbed_by_an_opaque_piece_percent": 41, "daylight_through_a_10_nm_film_percent": 28, "width_of_hyperbolic_range_eV": 0.0, "absorption_of_a_small_sphere_in_water_um2_per_um3": {"400 to 700 nm": 15, "700 to 1350 nm": 6.8}, "mean_interband_ε2_from_800_to_2500_nm": 37}, "ground_state": {"method": "r²SCAN", "program": "dft", "energy_above_hull_meV_per_atom": 128, "magnetic_order": "none"}, "notes_on_the_results": {"notes": ["The free electrons' plasma energy is 3.94 eV (4.8 along b, 3.5 perpendicular to the bc plane and 3.3 along c). The plasmon is given for light polarised in the direction in which the crystal conducts best. That polarisation's ε₁ first rises through zero at 1.85 eV, but with an ε₂ of 13 that is too damped to count as a plasmon. The lowest zero that is sharp, or has little loss, is the plasmon at 14.33 eV.", "For light polarised in the direction in which the crystal conducts best, the ε₂ of the transitions between bands is already over 1 at 0.3 eV, the lowest energy that is looked at, so no onset is given. A clear window, in which it stays under 1 just above the plasmon, is looked for only where the plasmon lies under 5 eV.", "At 633 nm, by axis, ε is −0.60 + 18i along c, 1.1 + 17i perpendicular to the bc plane and 1.1 + 13i along b. Depending on the polarisation, the reflectance runs from 45 to 53%, a contrast of 8 points.", "The absorption of a small sphere of it in water has no strong, clear peak between 0.5 and 5 eV, but rises to 51 μm² per μm³ by 5 eV. The sphere's plasmon needs ε₁ near −3.5 and a small ε₂.", "From 1.48 eV to 2.60 eV, ε₁ is negative for one polarisation and positive for another, and that is the widest of several such stretches. But to count as hyperbolic it has to be larger in size than ε₂ in both, and no such range is 0.05 eV wide. Within that stretch it comes nearest at 2.12 eV, where ε is −1.6 + 17i along c and 2.7 + 13i along b."]}, "run_times": {"this_property": ["r²SCAN single point with independent-particle optics (11 atoms, 280 k-points, 140-point k-mesh for the optics, 147 bands, k·p interpolation between the k-points): 29 s on 16 vCPUs (AMD EPYC)."]}}